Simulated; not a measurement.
{"material": "amorphous SiO₂/largely crystalline HfO₂ with an oxide layer of 50% Be and 50% Nb", "family": "dipole layers between amorphous silica and largely crystalline hafnia", "design": {"dopant": "Nb", "codopant": "Be", "share": 50}, "added_cations_1e14_per_cm2": {"Be": 3.63, "Nb": 3.63}, "method": "Learned potentials made this structure. NEP89 quenched the two films, and PET-MAD relaxed them, and then, with every mass set to 25 u, melted the middle of the stack at 5000 K, held it at 3200 K for 4.5 ps, cooled it to 1400 K in 9 ps and then to 100 K, and relaxed it. r²SCAN at 500 eV (PAW, Γ point, dipole correction) then relaxed it for up to 12 steps, towards 0.12 eV/Å. Atoms tagged 0 stayed where the potentials put them, and those tagged 2 moved as one body. The undoped stacks' and crystalline oxides' values were calculated beforehand in the DFT code, with the same PAW files. A threshold shift is the vacuum step of a blank, which is the same stack with a layer of HfO₂, less this stack's.", "check_against_measurements": "This method missed its check: for six elements, differences between mean shifts were 0.32 V off, where 0.25 was allowed and predicting no change gives 0.44. That supports a large change's direction, and not its size. The other quantities are unchecked. No measured shift was compared for Be. No measured shift was compared for Nb.", "limits": "There is no silicon channel, gate metal or fixed charge, and the layer was put at the interface by hand. The potentials have no explicit long-range electrostatics. PET-MAD's energies favour large dipoles more than r²SCAN's do, so it probably exaggerates differences between layers. The slab's free faces can set its gap. The melt's height is fixed by an assumed volume for each oxide, which the added thickness mostly repeats.", "note": "This is one small glass. Its step scatters from glass to glass by 0.6 to 1.2 V, depending on the layer, so only the mean of many is a prediction. A state's shares are as the DFT code divides it among the atoms, and another division would give other shares.", "zero_of_the_shifts": "The blank only adds HfO₂ to HfO₂, which should shift nothing, yet its vacuum step lies 0.26 ± 0.05 V from that of the stack with no layer, for an unknown cause. So the zero of these shifts is unsure by about that much, and those from the blank were mostly more negative than the measured ones. This layer's mean shift is negative from the blank and positive from the stack with no layer, so the calculation doesn't show which way it moves a threshold.", "threshold_shift_of_all_cells_V": {"mean": -0.103, "standard_error": 0.074, "cells": 126, "mean_from_the_stack_with_no_layer": 0.166}, "r2SCAN": {"vacuum_step_hafnia_less_silica_eV": -1.735, "slab_gap_eV": 3.476, "highest_filled_state_shares": {"O": 0.95, "Si": 0.03, "Hf": 0.0, "Be": 0.01, "Nb": 0.01}, "lowest_empty_state_shares": {"O": 0.32, "Si": 0.01, "Hf": 0.01, "Be": 0.01, "Nb": 0.65}, "threshold_shift_V": -0.094, "largest_force_left_eV_per_angstrom": 0.097, "dopants": {"Be": {"effective_coordination_number": 3.3, "oxygen_bond_angstrom": 1.578, "share_of_its_oxygens_on_Si": 0.58, "share_of_its_oxygens_on_Hf": 0.25}, "Nb": {"effective_coordination_number": 4.06, "oxygen_bond_angstrom": 1.876, "share_of_its_oxygens_on_Si": 0.44, "share_of_its_oxygens_on_Hf": 0.44}}, "Si_O_Si_bridges": 41, "oxygens_on_one_Si": 14, "O_O_bonds": 0}, "structure_from_the_learned_potentials": {"cell_angstrom": [10.5, 10.5, 28.0], "elements": "O O Si O O Si O O O O Si Si O Si O O Si Si Si O Si O O O Si Si O O O O Si Si O O O O Si O O O O O Si O Si Si O Si O O O O Si O O O O O O O O Si O Si Si Si O O Si O O O O O Hf O O O O O O Hf Hf Hf Hf O Hf Hf O O O O O O O Hf O Hf O O O O O O Hf O Hf Hf O O Hf O Hf O O O O O Hf Hf Hf O O Hf O O O Hf O O O Hf Hf O O Hf O O O O Hf Hf O O Be O Nb O O O Be O O Nb Nb O O Be O O O O Be Nb O O", "tags": "1001110011011110011100101001010001101000000101000011000101100111111101012112212121111221111122222121122112221122212211111111222211122122121122221111111111111111111111", "positions_angstrom": [[8.908, 4.011, 11.969], [4.109, 6.675, 7.155], [1.584, 4.051, 7.679], [10.157, 9.026, 9.77], [7.469, 5.812, 10.67], [2.502, 2.982, 10.408], [2.352, 7.379, 5.402], [8.678, 5.124, 7.296], [3.476, 1.798, 9.869], [8.817, 3.777, 9.41], [1.629, 8.667, 6.123], [8.824, 4.887, 10.611], [1.99, 9.012, 14.171], [1.203, 8.841, 9.285], [8.51, 9.402, 12.11], [1.655, 8.47, 7.749], [7.398, 9.168, 8.212], [4.677, 8.609, 11.009], [9.027, 9.848, 10.62], [3.314, 3.585, 11.797], [3.836, 0.393, 5.98], [2.869, 3.189, 7.211], [5.497, 1.686, 15.382], [0.127, 3.354, 7.514], [1.07, 4.374, 15.346], [7.943, 5.652, 5.932], [7.91, 9.407, 5.112], [1.601, 7.598, 10.268], [6.96, 10.434, 7.291], [4.429, 9.649, 9.741], [5.672, 6.67, 7.575], [6.789, 10.482, 5.671], [5.194, 10.15, 5.43], [1.968, 10.281, 9.373], [3.452, 8.708, 12.023], [5.534, 3.272, 6.337], [0.8, 6.644, 11.337], [0.074, 8.82, 5.635], [6.182, 8.06, 8.271], [6.534, 6.389, 6.244], [7.602, 4.289, 5.059], [2.514, 9.981, 5.728], [3.943, 3.288, 5.981], [5.974, 9.214, 11.743], [9.007, 8.393, 5.837], [7.069, 9.274, 12.907], [3.984, 0.674, 7.586], [2.973, 6.073, 6.149], [8.116, 2.613, 6.962], [3.692, 1.853, 5.226], [1.145, 2.441, 11.059], [2.005, 4.078, 9.301], [9.042, 3.619, 7.81], [3.614, 4.779, 5.327], [7.008, 1.477, 5.026], [5.062, 7.013, 10.586], [8.846, 6.849, 5.285], [1.744, 5.557, 11.96], [1.512, 8.077, 16.454], [8.65, 8.45, 7.436], [5.913, 5.393, 8.543], [3.49, 0.332, 9.126], [9.644, 0.824, 10.783], [0.383, 1.207, 11.776], [4.998, 3.621, 12.084], [5.922, 5.67, 10.158], [10.039, 5.955, 10.56], [5.437, 4.202, 10.64], [7.038, 2.917, 5.796], [7.736, 9.749, 9.653], [1.665, 5.462, 6.9], [6.719, 10.461, 13.974], [0.499, 5.864, 22.967], [9.34, 4.136, 17.486], [2.771, 4.095, 18.78], [8.139, 7.605, 20.959], [5.419, 0.61, 21.154], [0.375, 5.912, 15.398], [8.184, 2.353, 22.913], [1.264, 0.674, 17.185], [0.494, 2.364, 22.972], [5.361, 9.315, 17.762], [2.669, 7.657, 18.906], [10.416, 5.833, 17.624], [5.452, 5.755, 17.61], [0.492, 9.366, 22.974], [6.891, 4.104, 22.54], [7.942, 7.612, 18.88], [9.327, 9.405, 19.178], [8.223, 5.103, 14.284], [10.342, 3.271, 15.289], [6.573, 4.062, 17.263], [8.139, 4.102, 20.955], [8.184, 9.35, 22.919], [5.418, 4.109, 21.15], [1.641, 7.615, 22.545], [0.169, 0.612, 21.156], [2.614, 0.683, 18.809], [2.889, 7.621, 20.958], [3.966, 2.422, 19.284], [9.446, 7.574, 17.415], [8.139, 0.601, 20.96], [5.418, 7.612, 21.152], [9.279, 2.292, 19.247], [5.322, 2.333, 17.276], [0.167, 7.614, 21.158], [4.303, 2.36, 21.44], [6.89, 7.605, 22.543], [6.486, 7.616, 17.48], [4.1, 0.599, 17.531], [1.639, 0.614, 22.548], [8.188, 5.849, 22.914], [9.554, 2.359, 21.442], [6.721, 2.198, 18.858], [5.742, 2.358, 22.967], [2.935, 9.366, 22.918], [4.044, 5.853, 19.262], [1.404, 4.157, 16.955], [7.849, 3.99, 18.853], [0.003, 9.487, 17.379], [10.492, 2.335, 17.506], [3.933, 7.612, 17.309], [2.129, 4.167, 14.218], [7.91, 0.544, 18.772], [2.89, 4.112, 20.954], [2.94, 5.864, 22.909], [2.937, 2.367, 22.916], [9.556, 5.858, 21.441], [1.484, 9.281, 18.845], [9.864, 9.002, 15.241], [6.826, 5.781, 19.11], [9.552, 9.361, 21.445], [6.888, 0.604, 22.545], [4.003, 9.295, 19.343], [5.746, 5.858, 22.964], [4.307, 5.861, 21.436], [9.309, 5.884, 19.338], [0.168, 4.109, 21.156], [1.522, 5.967, 18.794], [1.454, 2.483, 18.921], [1.644, 4.112, 22.543], [4.302, 9.362, 21.443], [5.741, 9.357, 22.971], [2.89, 0.618, 20.961], [2.371, 4.512, 12.771], [10.182, 1.855, 13.092], [9.076, 3.253, 13.706], [5.83, 5.99, 15.616], [3.576, 6.85, 14.569], [6.658, 0.214, 17.047], [6.032, 0.147, 15.448], [0.227, 7.477, 12.702], [1.326, 10.488, 12.132], [3.36, 8.291, 15.465], [0.489, 7.822, 14.556], [5.396, 4.89, 13.062], [7.043, 7.781, 13.625], [6.197, 1.673, 13.897], [4.094, 4.059, 17.282], [6.786, 9.378, 19.242], [7.643, 2.383, 14.158], [5.513, 2.248, 12.624], [2.297, 9.46, 12.604], [6.63, 5.969, 14.034], [4.92, 9.375, 15.613], [9.284, 0.68, 17.231]]}, "structure_after_r2SCAN": {"cell_angstrom": [10.5, 10.5, 28.0], "elements": "O O Si O O Si O O O O Si Si O Si O O Si Si Si O Si O O O Si Si O O O O Si Si O O O O Si O O O O O Si O Si Si O Si O O O O Si O O O O O O O O Si O Si Si Si O O Si O O O O O Hf O O O O O O Hf Hf Hf Hf O Hf Hf O O O O O O O Hf O Hf O O O O O O Hf O Hf Hf O O Hf O Hf O O O O O Hf Hf Hf O O Hf O O O Hf O O O Hf Hf O O Hf O O O O Hf Hf O O Be O Nb O O O Be O O Nb Nb O O Be O O O O Be Nb O O", "tags": "1001110011011110011100101001010001101000000101000011000101100111111101012112212121111221111122222121122112221122212211111111222211122122121122221111111111111111111111", "positions_angstrom": [[8.97, 4.002, 11.951], [4.109, 6.675, 7.155], [1.584, 4.051, 7.679], [10.211, 8.957, 9.757], [7.516, 5.801, 10.669], [2.554, 2.96, 10.377], [2.352, 7.379, 5.402], [8.678, 5.124, 7.296], [3.528, 1.778, 9.848], [8.81, 3.752, 9.405], [1.629, 8.667, 6.123], [8.866, 4.866, 10.59], [2.065, 8.928, 14.101], [1.256, 8.807, 9.288], [8.609, 9.353, 12.059], [1.655, 8.47, 7.749], [7.398, 9.168, 8.212], [4.742, 8.565, 10.978], [9.095, 9.814, 10.572], [3.41, 3.577, 11.724], [3.836, 0.393, 5.98], [2.869, 3.189, 7.211], [5.542, 1.557, 15.256], [0.127, 3.354, 7.514], [1.2, 4.245, 15.235], [7.943, 5.652, 5.932], [7.91, 9.407, 5.112], [1.678, 7.547, 10.241], [6.96, 10.434, 7.291], [4.495, 9.629, 9.726], [5.672, 6.67, 7.575], [6.789, 10.482, 5.671], [5.194, 10.15, 5.43], [2.028, 10.241, 9.397], [3.531, 8.683, 12.0], [5.534, 3.272, 6.337], [0.862, 6.578, 11.28], [0.074, 8.82, 5.635], [6.182, 8.06, 8.271], [6.534, 6.389, 6.244], [7.602, 4.289, 5.059], [2.514, 9.981, 5.728], [3.943, 3.288, 5.981], [6.07, 9.123, 11.682], [9.007, 8.393, 5.837], [7.171, 9.186, 12.836], [3.984, 0.674, 7.586], [2.973, 6.073, 6.149], [8.116, 2.613, 6.962], [3.692, 1.853, 5.226], [1.232, 2.402, 11.075], [2.014, 4.061, 9.298], [9.042, 3.619, 7.81], [3.614, 4.779, 5.327], [7.008, 1.477, 5.026], [5.088, 6.955, 10.584], [8.846, 6.849, 5.285], [1.786, 5.504, 11.952], [1.625, 7.926, 16.318], [8.65, 8.45, 7.436], [5.913, 5.393, 8.543], [3.539, 0.305, 9.125], [9.738, 0.784, 10.691], [0.444, 1.151, 11.726], [5.091, 3.531, 12.003], [5.97, 5.632, 10.15], [10.105, 5.901, 10.491], [5.547, 4.124, 10.576], [7.038, 2.917, 5.796], [7.786, 9.745, 9.636], [1.665, 5.462, 6.9], [6.819, 10.382, 13.882], [0.603, 5.695, 22.815], [9.447, 3.975, 17.348], [2.876, 3.942, 18.634], [8.243, 7.436, 20.806], [5.522, 0.441, 21.001], [0.5, 5.774, 15.271], [8.287, 2.184, 22.761], [1.365, 0.511, 17.048], [0.597, 2.195, 22.82], [5.475, 9.152, 17.615], [2.777, 7.5, 18.751], [10.523, 5.664, 17.494], [5.558, 5.587, 17.478], [0.596, 9.198, 22.822], [6.995, 3.935, 22.388], [8.052, 7.447, 18.729], [9.436, 9.244, 19.032], [8.332, 5.043, 14.287], [10.47, 3.147, 15.174], [6.674, 3.899, 17.119], [8.243, 3.933, 20.803], [8.287, 9.181, 22.767], [5.522, 3.94, 20.998], [1.745, 7.446, 22.392], [0.272, 0.443, 21.004], [2.712, 0.52, 18.662], [2.993, 7.452, 20.806], [4.077, 2.258, 19.128], [9.56, 7.403, 17.282], [8.243, 0.432, 20.808], [5.522, 7.444, 21.0], [9.39, 2.127, 19.104], [5.415, 2.172, 17.16], [0.27, 7.445, 21.006], [4.407, 2.191, 21.287], [6.993, 7.436, 22.391], [6.596, 7.455, 17.346], [4.185, 0.425, 17.387], [1.743, 0.445, 22.396], [8.292, 5.68, 22.761], [9.658, 2.19, 21.29], [6.828, 2.043, 18.733], [5.846, 2.189, 22.815], [3.038, 9.197, 22.766], [4.152, 5.7, 19.112], [1.522, 4.024, 16.838], [7.955, 3.83, 18.705], [0.105, 9.334, 17.247], [10.602, 2.171, 17.366], [4.034, 7.459, 17.143], [2.294, 4.033, 14.143], [8.015, 0.392, 18.624], [2.994, 3.944, 20.802], [3.044, 5.696, 22.756], [3.041, 2.199, 22.764], [9.66, 5.69, 21.289], [1.596, 9.12, 18.704], [9.927, 8.866, 15.15], [6.936, 5.619, 18.966], [9.656, 9.192, 21.293], [6.992, 0.436, 22.393], [4.124, 9.115, 19.193], [5.85, 5.689, 22.812], [4.41, 5.692, 21.284], [9.412, 5.714, 19.195], [0.272, 3.94, 21.004], [1.626, 5.818, 18.659], [1.567, 2.325, 18.77], [1.748, 3.943, 22.39], [4.406, 9.193, 21.291], [5.845, 9.189, 22.819], [2.993, 0.45, 20.809], [2.486, 4.467, 12.712], [10.18, 1.765, 13.018], [9.126, 3.183, 13.656], [5.881, 5.89, 15.494], [3.659, 6.724, 14.373], [6.739, 0.101, 16.917], [6.096, 0.032, 15.32], [0.273, 7.426, 12.62], [1.366, 10.424, 12.099], [3.477, 8.149, 15.302], [0.577, 7.714, 14.466], [5.535, 4.774, 12.988], [7.163, 7.697, 13.556], [6.258, 1.579, 13.794], [4.192, 3.907, 17.143], [6.897, 9.224, 19.089], [7.673, 2.331, 14.078], [5.552, 2.13, 12.525], [2.361, 9.421, 12.565], [6.748, 5.881, 13.95], [5.036, 9.234, 15.462], [9.387, 0.525, 17.086]]}, "run_times": ["melt and quench of 2 cells with the learned potential PET-MAD, 64 runs (166 atoms): 3,505 to 8,430 s each on 4 vCPUs (AMD EPYC).", "r²SCAN relaxation, 128 runs (166 atoms): 115 to 928 s each on 16 vCPUs (AMD EPYC, Intel Xeon).", "HSE06 single point, 4 runs (166 atoms): 408 to 660 s each on 16 vCPUs (AMD EPYC, Intel Xeon)."]}